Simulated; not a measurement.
{"title": "Selective deposition: HfCl₄ [hafnium tetrachloride] on a layer of the inhibitor nPrCOOH [butanoic acid] on amorphous Si₃N₄ with 4.3 NH₂ and 4.3 NH per nm²", "layer": {"each_molecule_binds_by": "nPrCOOH + NH₂* → C₄H₇O₂* + NH₃", "molecules_in_the_full_cell": 5, "molecules_per_nm2": 4.3, "note": "The layer is taken as given here, whether or not it would form and last at a process's temperature."}, "notation": "A star marks what is bound to the surface, and an inhibitor's group is written as its formula in square brackets.", "series": [{"series": "Selective deposition: HfCl₄ [hafnium tetrachloride] on a layer of nPrCOOH [butanoic acid] on each surface", "what_changes": "the surface"}, {"series": "Selective deposition: each precursor on a layer of nPrCOOH [butanoic acid] on amorphous Si₃N₄ with 4.3 NH₂ and 4.3 NH per nm²", "what_changes": "the precursor"}, {"series": "Selective deposition: HfCl₄ [hafnium tetrachloride] on a layer of each inhibitor on amorphous Si₃N₄ with 4.3 NH₂ and 4.3 NH per nm²", "what_changes": "the inhibitor"}], "method": {"slab": "The slab was cut from a glass that learned NEP potentials quenched from the melt, and that r²SCAN+rVV10 relaxed to zero stress. Its lower part is held, and the cut bonds there are capped with H. The learned PET-MAD-S 1.6 annealed both the glass and the slab's top, and r²SCAN+rVV10 then chose among several forms. Learned potentials proposed the layer's packing. For this record DFT relaxed all but the 39 held atoms of the slab's 155 (Si₃₁C₂₀H₅₃N₄₁O₁₀), in a periodic cell of 10.73 by 10.87 Å at 87° (1.16 nm²) that is 30 Å high. Those atoms and that height are the full layer's.", "dft": "Plane-wave PAW DFT, with a cutoff of 540 eV (around which the plane waves fade out), the Γ point alone, Gaussian smearing of 0.01 eV and a dipole correction. Each gas is one molecule in a box, at the same cutoff. Structures were converged on r²SCAN+rVV10's own forces, to 0.05 eV/Å, or at worst 0.1, unless a doubt says otherwise, by our optimiser, in which a learned potential only chooses the next point. Each energy is then a single point with a search for lower electronic states, magnetic ones included. The values in HSE06-D3(BJ), optB88-vdW, rev-vdW-DF2 and ωB97M-V are such single points on r²SCAN+rVV10's structures, and not those methods' own minima or saddles.", "search": "The structures were proposed by the potential PET-MAD (PET-MAD-S 1.6, learned from r²SCAN without spin), with D3(BJ) added. For binding, the whole precursor was dropped on the layer from up to 32 starts, and the lowest were briefly annealed with the layer. A reaction's own start counts as bound too, unless the potential's way in to it has a hump that would hinder it. A lower start behind such a hump is noted, or listed as a reaction if it binds by over 1.8 eV. Each search's energies count from the lowest, in DFT, of a few forms of the layer alone, among them any lower one that it had itself made. These reactions were searched, unless a note says otherwise: the sort that is fastest on the clean face and up to two others, at the roomiest places that the layer leaves, and the likeliest of a few sorts of attack on the inhibitor. For each, the precursor was lowered into the layer from up to 32 starts, held with its bonds half made, and annealed. The lowest structures were climbed to saddles, or scanned along those bonds. Where the top was low, the precursor was also drawn back out by stages, to look for a higher point on its way in. DFT then converged the best path's top and its products, but didn't follow the path between them. A saddle has a negative curvature in DFT along the reacting bonds, and may have soft unstable motions besides. Where none was reached, the top is a structure that springs held, without the springs' energy, which can lie above or below the true saddle. Where the way in has a top too, the values are for the one whose free energy at 500 K is estimated to be higher, and each rate takes whichever is higher by its own method and temperature. A second learned potential also annealed some of the best structures, and its structure is used where DFT found that clearly lower. Where that had lowered a saddle much, its products were also relaxed from there, and are given if they're clearly lower. A lower pose or path, or another reaction altogether, may exist.", "states": "All of these are r²SCAN+rVV10's, unless a key names another method. An atom's number is its place in the cell, and a bonded neighbour is any atom within about 1.3 times the sum of the covalent radii, which at a saddle can be a mere contact. Energies count from the surface before the step, with any arriving gas far away. A slab's gap and edges are those of the whole thin slab at its k-points, surface states and underside included, so they aren't the material's own. The dipole is the whole cell's, and is positive where its positive end is on top. The room above a site is the mean distance to the inhibitors' nearest heavy atom from points 1.5, 3 and 4.5 Å above it, each counted up to 6 Å. Positions are those of the precursor and the atoms that hold it, with the vacuum along +z.", "rates": "Rates are by transition-state theory, from each named method's energies on r²SCAN+rVV10's structures, with a value for each temperature. The spread is the range of the methods' logarithms. rev-vdW-DF2 and optB88-vdW are close kin, so their agreement shows little. Gases are ideal, with their translation, rigid rotation, symmetry number and spin. Calculated vibrations are r²SCAN+rVV10's harmonic ones, of the whole molecule and of the surface's light atoms that it engages. A small imaginary one counts as real, and any under 50 cm⁻¹ is raised to that. Vibrations from the clean face are r²SCAN+rVV10's harmonic ones for the same sort of state without the inhibitor, so they leave out any entropy that crowding takes. Estimated vibrations come from a rule of ours, which turns a gas's rigid motions into soft vibrations and is fitted to calculated ones, so their prefactors are only typical ones. On 919 calculated states, most of them outside that fit, it misses the free energy's thermal part by 12% on average (about 13-fold in a rate at 280 °C), and by far more with bulky ligands, so it's shifted to match a like calculated state where there is one. Every site is taken to cover 0.2 nm², to match the calculated one, to ignore its neighbours and to trap each molecule that strikes it while it's empty. Desorption follows from that by detailed balance. “At once” marks a constant over kT/h, about 10¹³ s⁻¹, where this theory fails and no spread is given. A reaction's rate is how fast an unreacted site is converted for good, if that were its only reaction. A product can fall back until its by-product leaves, or until a further step uses it up, which is assumed to take a second. Only the time that a site spends unreacted is counted, so a rate can exceed that step's. The rate includes the wait for a molecule, so it can't exceed the collisions, and methods that all reach that limit may still differ on the barrier. Tunnelling, other conformers and a weakly bound molecule's free gliding are left out, so the spread isn't the whole error. These are single steps on an ideal face, and not rates of growth."}, "known_errors": ["This method's transition states missed our check against measurements: r²SCAN+rVV10 put 18 of 19, mostly of small molecules on silicon and metals, lower against the gas than experiments do, and was off by 0.38 eV on average (76% of their mean size, or 3.7 decades in a rate at 250 °C), and rev-vdW-DF2 by 0.30 eV (59%). A second check judged r²SCAN+rVV10's mean errors by pass marks that we fixed beforehand. Its measurements are mostly of small molecules, and its desorptions mostly of weakly bound ones, near 200 K. The 55 free-energy barriers to desorption from metals were 22% off, mostly too high, which passes, but is no better than guessing one value for all (rev-vdW-DF2 was 30% off, mostly too low, and misses). Without Au and Ag r²SCAN+rVV10's error is 32%, which would miss. The 31 on bare oxides and graphite were 18% off, which passes (rev-vdW-DF2 was 29% off, and misses). The 20 prefactors of desorption were 1.5 decades off, mostly too high, which only just passes, but is no better than guessing one value for all. The 16 free-energy barriers to a first reaction on metals were 26% off, mostly too low, which misses (rev-vdW-DF2 was 26% off, mostly too low, and misses). The 14 free-energy barriers to a layer's decomposition on metals were 51% off, mostly too high, which misses, and is no better than guessing one value for all (rev-vdW-DF2 was 50% off, and misses). The worst was four times too high, in a perfect layer that left its fragments no free site, and 3 more layers gave no value. The 10 chances that a precursor reacts at a collision were 4.2 decades off, too high in 8, which misses, and is no better than guessing one value for all (rev-vdW-DF2 was 4.0 decades off, too high in 8, and misses). About half of those references are our estimates from the dose that saturates a face, whereas the calculation is for its best site. The 12 chances that H₂ or CH₄ reacts at a collision with a metal were 1.6 decades off, too high in 12, which passes (rev-vdW-DF2 was 1.0 decades off, too high in 10, and passes). The 43 full layers' densities were 27% off, which misses. On metals the outcome was right for 42 of 43 molecules that react on heating, and 18 of 27 that leave whole, which misses. Another 5 of its slowest cases hadn't ended. No rate was checked for a precursor of Mo, Ru or Hf, on a native oxide, or for any precursor on a layer.", "The layer is one packing in a small periodic cell, on an ideal slab, and a missing molecule repeats in every cell. A real layer has a range of gaps, and boundaries and dirt, and can spread aside to make room. A co-reactant can also change it, as by hydrolysing a silane's remaining ligands. So these numbers don't say whether a real film grows. No barrier in a layer has been checked against a measurement.", "Forty cases on layers were searched again, from another seed and with twice the effort. In r²SCAN+rVV10, 76 bound states moved by 0.06 eV on average (5% of the binding), and three were lower by 0.2 to 0.9 eV. 126 reactions' tops moved by 0.15 eV (13% of their mean distance from the gas's level): 12 were lower by 0.2 to 1.3 eV, and 14 higher by 0.2 to 1.0. So the fastest rate at 250 °C moved over a hundredfold on 17 of 75 faces. Both searches share their potentials and their rules for sites, and can miss the same path.", "Outside the rates, energies are electronic ones, extrapolated to no smearing, with no zero-point, thermal or entropy terms and no spin–orbit coupling. They hold for this slab and coverage, and the slab's size wasn't varied for this case.", "These are calculated steps on ideal slabs, and no forecast of whether or where a film grows, even where the methods agree. A rule that we built on such steps called 22 of 50 published cases of selective deposition rightly (44%), where always saying “no selectivity” gets 25.", "The Si₃N₄ slab isn't in its lowest form. The values here count from the slab as it was prepared, unless they say otherwise."], "doubts": ["This is one patch of 1.2 nm² of one glass, whose sites differ from each other and from other patches'. Its top has tetrahedra that share an edge, which may be unusually reactive."], "on_the_full_layer": {"the_layer_alone": {"room_above_the_roomiest_site_Å": 2.7, "gap_eV": {"r²SCAN+rVV10": 3.95, "HSE06-D3(BJ)": 4.95}, "band_edges_from_the_vacuum_eV": {"r²SCAN+rVV10": {"highest_filled": -5.12, "lowest_empty": -1.17}, "HSE06-D3(BJ)": {"highest_filled": -5.76, "lowest_empty": -0.81}}, "dipole_e_Å": 0.1}, "binding": {"value": {"quantity": "adsorption energy of the whole precursor, which is negative where it binds", "eV": {"r²SCAN+rVV10": -1.2, "HSE06-D3(BJ)": -1.33, "optB88-vdW": -1.16, "rev-vdW-DF2": -0.88, "ωB97M-V": -1.42}, "agreement": "The slab's 5 methods with dispersion agree on the sign, and span 0.54 eV, or 45% of r²SCAN+rVV10's value."}, "held_by": "bonding of its Hf to an inhibitor's O, bonding of its Hf to the face's N and hydrogen bonding of its Cl to the face's H", "shortest_distances_Å": {"its Cl to the face's H": 2.43, "its Hf to the face's N": 2.4, "its Hf to an inhibitor's O": 2.19}, "height_of_its_Hf_above_the_undisturbed_layer's_highest_heavy_atom_Å": -2.8, "bader_charge_of_the_bound_molecule_e": -0.09}, "reactions": [{"sort": "exchange of its Cl with the face's N–H", "equation": "N–H* + HfCl₄ → N–HfCl₃* + HCl"}, {"sort": "an attack at the O that anchors the inhibitor, with a ligand going to the face's Si", "equation": "[C₄H₇O₂]* + HfCl₄ → Cl* + [C₄H₇O₂]HfCl₃"}], "rates": {"celsius": [150, 250, 350], "gas_pressure_Pa": 10, "log10_collisions_with_a_site_per_second": [4.2, 4.1, 4.1], "the_whole_molecule": {"vibrations": "estimated", "entropy_of_adsorption_J_per_mol_K_at_250_C_and_1_bar": -209, "desorption": {"log10_prefactor_per_second_at_250_C": 18.8, "arrhenius_activation_energy_eV_at_250_C": {"r²SCAN+rVV10": 1.2, "rev-vdW-DF2": 0.88, "optB88-vdW": 1.16, "HSE06-D3(BJ)": 1.33, "ωB97M-V": 1.42}, "log10_rate_constant_per_second": {"r²SCAN+rVV10": [4.5, 7.2, 9.1], "rev-vdW-DF2": [8.3, 10.3, 11.7], "optB88-vdW": [5.0, 7.6, 9.4], "HSE06-D3(BJ)": [3.0, 6.0, 8.1], "ωB97M-V": [1.9, 5.1, 7.3], "spread": [6.4, 5.2, 4.4]}}, "log10_share_of_sites_taken_if_it_did_not_react": {"r²SCAN+rVV10": [-0.5, -3.1, -5.0], "rev-vdW-DF2": [-4.2, -6.2, -7.6], "optB88-vdW": [-0.9, -3.5, -5.3], "HSE06-D3(BJ)": [0.0, -1.9, -4.0], "ωB97M-V": [0.0, -1.1, -3.3], "spread": [4.2, 5.1, 4.3]}}, "reactions": [{"equation": "N–H* + HfCl₄ → N–HfCl₃* + HCl"}, {"equation": "[C₄H₇O₂]* + HfCl₄ → Cl* + [C₄H₇O₂]HfCl₃, where the inhibitor's group is in square brackets", "vibrations": "estimated", "over_its_transition_state_from_the_bound_molecule": {"log10_prefactor_per_second_at_250_C": 13.1, "log10_rate_constant_per_second": {"r²SCAN+rVV10": [-22.4, -15.6, -11.0], "rev-vdW-DF2": [-21.0, -14.5, -10.0], "optB88-vdW": [-21.6, -15.0, -10.4], "HSE06-D3(BJ)": [-24.7, -17.5, -12.6], "ωB97M-V": [-23.0, -16.1, -11.4], "spread": [3.7, 3.0, 2.6]}}, "log10_rate_per_site_per_second_if_it_were_the_only_reaction": {"r²SCAN+rVV10": [-22.9, -18.7, -16.0], "rev-vdW-DF2": [-25.2, -20.7, -17.7], "optB88-vdW": [-22.5, -18.5, -15.8], "HSE06-D3(BJ)": [-24.8, -19.4, -16.6], "ωB97M-V": [-23.0, -17.2, -14.7], "spread": [2.7, 3.5, 3.0]}}]}}, "on_the_layer_with_one_molecule_missing": {"the_layer_alone": {"room_above_the_roomiest_site_Å": 3.4, "gap_eV": {"r²SCAN+rVV10": 4.01, "HSE06-D3(BJ)": 4.99}, "band_edges_from_the_vacuum_eV": {"r²SCAN+rVV10": {"highest_filled": -5.32, "lowest_empty": -1.31}, "HSE06-D3(BJ)": {"highest_filled": -5.96, "lowest_empty": -0.97}}, "dipole_e_Å": -0.01}, "binding": {"value": {"quantity": "adsorption energy of the whole precursor, which is negative where it binds", "eV": {"r²SCAN+rVV10": -1.49, "HSE06-D3(BJ)": -1.6, "optB88-vdW": -1.46, "rev-vdW-DF2": -1.22, "ωB97M-V": -1.66}, "agreement": "The slab's 5 methods with dispersion agree on the sign, and span 0.44 eV, or 30% of r²SCAN+rVV10's value."}, "held_by": "bonding of its Hf to an inhibitor's O, bonding of its Hf to the face's N and hydrogen bonding of its Cl to the face's H", "shortest_distances_Å": {"its Cl to the face's H": 2.31, "its Hf to the face's N": 2.42, "its Hf to an inhibitor's O": 2.21}, "height_of_its_Hf_above_the_undisturbed_layer's_highest_heavy_atom_Å": -2.2, "bader_charge_of_the_bound_molecule_e": -0.09}, "reactions": [{"sort": "exchange of its Cl with the face's N–H", "equation": "N–H* + HfCl₄ → N–HfCl₃* + HCl"}, {"sort": "an attack at the O that anchors the inhibitor, with a ligand going to the face's Si", "equation": "[C₄H₇O₂]* + HfCl₄ → Cl* + [C₄H₇O₂]HfCl₃", "outcome": "DFT converged a saddle. On the way in between the inhibitors, the potential found no hump that lay above both its own top of the reaction and a level 1.1 eV under the gas.", "doubts": ["Some of these results are doubtful; see the notes after them."], "values": [{"quantity": "energy of the saddle, from the layer and the gas apart", "eV": {"r²SCAN+rVV10": 0.5, "HSE06-D3(BJ)": 0.38, "optB88-vdW": 0.34, "rev-vdW-DF2": 0.57, "ωB97M-V": 0.31}, "agreement": "The slab's 5 methods with dispersion agree on the sign, and span 0.26 eV, or 52% of r²SCAN+rVV10's value."}, {"quantity": "barrier, from the bound precursor to the saddle", "eV": {"r²SCAN+rVV10": 1.99, "HSE06-D3(BJ)": 1.98, "optB88-vdW": 1.8, "rev-vdW-DF2": 1.8, "ωB97M-V": 1.97}, "agreement": "The slab's 5 methods with dispersion span 0.19 eV, or 10% of r²SCAN+rVV10's value."}, {"quantity": "reaction energy with all the products on the surface, from the layer and the gas apart", "eV": {"r²SCAN+rVV10": -0.81, "HSE06-D3(BJ)": -0.91, "optB88-vdW": -0.91, "rev-vdW-DF2": -0.68, "ωB97M-V": -0.92}, "agreement": "The slab's 5 methods with dispersion agree on the sign, and span 0.24 eV, or 30% of r²SCAN+rVV10's value."}, {"quantity": "reaction energy with its last product in the gas, from the layer and the gas apart", "eV": {"r²SCAN+rVV10": 0.34, "HSE06-D3(BJ)": 0.3, "optB88-vdW": 0.53, "rev-vdW-DF2": 0.29, "ωB97M-V": 0.43}, "agreement": "The slab's 5 methods with dispersion agree on the sign, and span 0.24 eV, or 71% of r²SCAN+rVV10's value."}], "states": [{"state": "the reaction's top", "energy_eV": 0.5, "lengths_Å": {"Hf146–O111": 2.3, "Cl147–Si64": 2.73, "Hf146–Cl147": 2.45, "O111–Si64": 2.17}, "height_of_its_Hf_above_the_undisturbed_layer's_highest_heavy_atom_Å": -2.1, "bonded_neighbours_Å": {"Si64": "N65 1.67, N43 1.69, N55 1.69, O111 2.17", "O111": "C110 1.31, Si64 2.17, Hf146 2.30", "Hf146": "O112 2.11, O111 2.30, Cl150 2.35, Cl149 2.39, Cl148 2.43, Cl147 2.45, C110 2.62", "Cl147": "Hf146 2.45"}, "bader_charges_e": {"Si64": 3.11, "O111": -1.32, "Hf146": 2.53, "Cl147": -0.65}, "gap_eV": {"r²SCAN+rVV10": 3.03, "HSE06-D3(BJ)": 4.11}, "dipole_e_Å": -0.63}, {"state": "the products on the surface", "energy_eV": -0.81, "lengths_Å": {"Hf146–O111": 2.16, "Cl147–Si64": 2.13, "Hf146–Cl147": 3.21, "O111–Si64": 4.59}, "height_of_its_Hf_above_the_undisturbed_layer's_highest_heavy_atom_Å": -1.0, "bonded_neighbours_Å": {"Si64": "N65 1.67, N43 1.68, N55 1.71, Cl147 2.13", "O111": "C110 1.28, Hf146 2.16", "Hf146": "O112 2.14, O111 2.16, Cl150 2.31, Cl148 2.34, Cl149 2.34, C110 2.51", "Cl147": "Si64 2.13"}, "bader_charges_e": {"Si64": 3.18, "O111": -1.24, "Hf146": 2.51, "Cl147": -0.8}, "gap_eV": {"r²SCAN+rVV10": 3.33, "HSE06-D3(BJ)": 4.39}, "dipole_e_Å": -0.51}, {"state": "the surface without what leaves", "energy_eV": 0.34, "lengths_Å": {"Cl147–Si64": 2.09}, "bonded_neighbours_Å": {"Si64": "N65 1.68, N43 1.68, N55 1.71, Cl147 2.09", "Cl147": "Si64 2.09"}, "bader_charges_e": {"Si64": 3.18, "Cl147": -0.8}, "gap_eV": {"r²SCAN+rVV10": 4.06, "HSE06-D3(BJ)": 5.01}, "dipole_e_Å": -0.12}], "notes_on_the_results": {"doubts": ["Its saddle wasn't followed down to the reactants and the products."]}}, {"sort": "exchange of its Cl with the face's N–H, at another place", "equation": "N–H* + HfCl₄ → N–HfCl₃* + HCl"}], "rates": {"celsius": [150, 250, 350], "gas_pressure_Pa": 10, "log10_collisions_with_a_site_per_second": [4.2, 4.1, 4.1], "the_whole_molecule": {"vibrations": "estimated", "entropy_of_adsorption_J_per_mol_K_at_250_C_and_1_bar": -190, "desorption": {"log10_prefactor_per_second_at_250_C": 17.8, "arrhenius_activation_energy_eV_at_250_C": {"r²SCAN+rVV10": 1.52, "rev-vdW-DF2": 1.25, "optB88-vdW": 1.49, "HSE06-D3(BJ)": 1.63, "ωB97M-V": 1.69}, "log10_rate_constant_per_second": {"r²SCAN+rVV10": [-0.3, 3.2, 5.5], "rev-vdW-DF2": [2.9, 5.8, 7.7], "optB88-vdW": [0.0, 3.4, 5.7], "HSE06-D3(BJ)": [-1.6, 2.2, 4.7], "ωB97M-V": [-2.4, 1.5, 4.1], "spread": [5.3, 4.3, 3.6]}}, "log10_share_of_sites_taken_if_it_did_not_react": {"r²SCAN+rVV10": [0.0, 0.0, -1.5], "rev-vdW-DF2": [0.0, -1.7, -3.6], "optB88-vdW": [0.0, -0.1, -1.7], "HSE06-D3(BJ)": [0.0, 0.0, -0.7], "ωB97M-V": [0.0, 0.0, -0.3], "spread": [0.0, 1.7, 3.3]}}, "reactions": [{"equation": "N–H* + HfCl₄ → N–HfCl₃* + HCl"}, {"equation": "[C₄H₇O₂]* + HfCl₄ → Cl* + [C₄H₇O₂]HfCl₃, where the inhibitor's group is in square brackets", "vibrations": "estimated", "over_its_transition_state_from_the_bound_molecule": {"log10_prefactor_per_second_at_250_C": 13.1, "log10_rate_constant_per_second": {"r²SCAN+rVV10": [-11.1, -6.5, -3.3], "rev-vdW-DF2": [-8.8, -4.6, -1.8], "optB88-vdW": [-8.9, -4.7, -1.8], "HSE06-D3(BJ)": [-11.0, -6.4, -3.2], "ωB97M-V": [-10.9, -6.3, -3.2], "spread": [2.3, 1.9, 1.5]}}, "log10_rate_per_site_per_second_if_it_were_the_only_reaction": {"r²SCAN+rVV10": [-11.1, -6.5, -4.8], "rev-vdW-DF2": [-8.8, -6.3, -5.4], "optB88-vdW": [-8.9, -4.8, -3.5], "HSE06-D3(BJ)": [-11.0, -6.4, -3.9], "ωB97M-V": [-10.9, -6.3, -3.5], "spread": [2.3, 1.7, 1.9]}}, {"equation": "N–H* + HfCl₄ → N–HfCl₃* + HCl, at another place", "vibrations": "calculated and from the clean face and estimated", "over_its_transition_state_from_the_bound_molecule": {"log10_prefactor_per_second_at_250_C": 13.1, "arrhenius_activation_energy_eV_at_250_C": {"r²SCAN+rVV10": 1.63, "rev-vdW-DF2": 1.59, "optB88-vdW": 1.65, "HSE06-D3(BJ)": 1.7, "ωB97M-V": 1.79}, "log10_rate_constant_per_second": {"r²SCAN+rVV10": [-6.3, -2.6, 0.0], "rev-vdW-DF2": [-5.8, -2.2, 0.2], "optB88-vdW": [-6.5, -2.7, -0.2], "HSE06-D3(BJ)": [-7.2, -3.3, -0.7], "ωB97M-V": [-8.2, -4.1, -1.3], "spread": [2.4, 1.9, 1.5]}}, "log10_reverse_rate_constant_per_second": {"r²SCAN+rVV10": [6.8, 8.0, 8.9], "rev-vdW-DF2": [6.9, 8.1, 8.9], "optB88-vdW": [6.3, 7.7, 8.6], "HSE06-D3(BJ)": [6.3, 7.6, 8.5], "ωB97M-V": [5.0, 6.6, 7.6], "spread": [1.9, 1.5, 1.3]}, "desorption_of_its_by_product": "at once", "log10_chance_that_a_colliding_molecule_reacts_before_it_leaves": {"r²SCAN+rVV10": [-5.9, -5.7, -5.6], "rev-vdW-DF2": [-8.8, -8.0, -7.5], "optB88-vdW": [-6.5, -6.2, -5.9], "HSE06-D3(BJ)": [-5.6, -5.5, -5.3], "ωB97M-V": [-5.8, -5.6, -5.5], "spread": [3.2, 2.5, 2.2]}, "log10_rate_per_site_per_second_if_it_were_the_only_reaction": {"r²SCAN+rVV10": [-6.3, -2.6, -1.5], "rev-vdW-DF2": [-5.9, -3.9, -3.4], "optB88-vdW": [-6.5, -2.8, -1.9], "HSE06-D3(BJ)": [-7.2, -3.3, -1.3], "ωB97M-V": [-8.2, -4.1, -1.7], "spread": [2.3, 1.5, 2.1]}}]}}, "run_times": ["annealing of the layer with the learned potential PET-MAD and D3(BJ), 2 runs (145 to 155 atoms): 853 to 1,160 s each on 16 vCPUs (AMD EPYC, Intel Xeon).", "search for the precursor's poses on the layer with the learned potential PET-MAD and D3(BJ), 2 runs (150 to 160 atoms): 677 to 924 s each on 16 vCPUs (AMD EPYC).", "search for the precursor's reaction in the layer with the learned potential PET-MAD and D3(BJ), 5 runs (150 to 160 atoms): 2,196 to 4,179 s each on 16 vCPUs (AMD EPYC, Intel Xeon).", "r²SCAN+rVV10 relaxation of a molecule in the DFT code, with the learned potential PET-MAD choosing the steps, 3 runs (2 to 17 atoms): 15 to 126 s each on 8 vCPUs (AMD EPYC, Intel Xeon).", "r²SCAN+rVV10 single point of a molecule in the DFT code, with a search for lower electronic states, 3 runs (2 to 17 atoms): 16 to 157 s each on 8 vCPUs (AMD EPYC, Intel Xeon).", "r²SCAN+rVV10 relaxation, with the learned potential PET-MAD choosing the steps, 29 runs (133 to 160 atoms): 23 to 283 s each on 16 vCPUs (AMD EPYC, Intel Xeon).", "anneals by molecular dynamics, and relaxations with a learned potential, and not DFT, 8 runs (150 to 160 atoms): 112 to 396 s each on one shared H100.", "r²SCAN+rVV10 single point, with a search for lower electronic states, 19 runs (133 to 160 atoms): 76 to 253 s each on 16 vCPUs (AMD EPYC, Intel Xeon).", "r²SCAN+rVV10 held relaxation, with the learned potential PET-MAD choosing the steps, 3 runs (150 to 160 atoms): 78 to 116 s each on 16 vCPUs (AMD EPYC, Intel Xeon).", "r²SCAN+rVV10 search for a saddle in the DFT code, with the learned potential PET-MAD choosing the steps, 6 runs (150 to 160 atoms): 52 to 563 s each on 16 vCPUs (AMD EPYC, Intel Xeon).", "r²SCAN+rVV10 relaxation of a molecule in the DFT code, with the learned potential PET-MAD choosing the steps (17 atoms): 88 s on 16 vCPUs (Intel Xeon).", "r²SCAN+rVV10 single point of a molecule in the DFT code, with a search for lower electronic states (17 atoms): 87 s on 16 vCPUs (AMD EPYC).", "rev-vdW-DF2 single point, with a search for lower electronic states, 2 runs (145 to 155 atoms): 50 to 61 s each on 16 vCPUs (Intel Xeon).", "optB88-vdW single point, with a search for lower electronic states, 2 runs (145 to 155 atoms): 63 to 118 s each on 16 vCPUs (AMD EPYC, Intel Xeon).", "HSE06-D3(BJ) single point, with a search for lower electronic states, 2 runs (145 to 155 atoms): 194 to 307 s each on 16 vCPUs (Intel Xeon).", "ωB97M-V single point, with a search for lower electronic states, 2 runs (145 to 155 atoms): 564 to 798 s each on 16 vCPUs (AMD EPYC, Intel Xeon).", "rev-vdW-DF2 single point of a molecule in the DFT code, with a search for lower electronic states, 3 runs (2 to 17 atoms): 15 to 139 s each on 8 vCPUs (AMD EPYC, Intel Xeon).", "optB88-vdW single point of a molecule in the DFT code, with a search for lower electronic states, 3 runs (2 to 17 atoms): 11 to 134 s each on 8 vCPUs (AMD EPYC, Intel Xeon).", "HSE06-D3(BJ) single point of a molecule in the DFT code, with a search for lower electronic states, 2 runs (2 to 5 atoms): 14 to 31 s each on 8 vCPUs (AMD EPYC).", "ωB97M-V single point of a molecule in the DFT code, with a search for lower electronic states, 2 runs (2 to 5 atoms): 35 to 54 s each on 8 vCPUs (AMD EPYC).", "rev-vdW-DF2 single point of a molecule in the DFT code, with a search for lower electronic states (17 atoms): 26 s on 16 vCPUs (AMD EPYC).", "optB88-vdW single point of a molecule in the DFT code, with a search for lower electronic states (17 atoms): 56 s on 16 vCPUs (Intel Xeon).", "HSE06-D3(BJ) single point of a molecule in the DFT code, with a search for lower electronic states, 2 runs (17 atoms): 47 to 85 s each on 16 vCPUs (AMD EPYC, Intel Xeon).", "ωB97M-V single point of a molecule in the DFT code, with a search for lower electronic states, 2 runs (17 atoms): 142 to 295 s each on 16 vCPUs (Intel Xeon).", "rev-vdW-DF2 single points on 6 structures in the DFT code, with a search for lower electronic states (160 atoms): 680 s on 16 vCPUs (Intel Xeon).", "optB88-vdW single points on 6 structures in the DFT code, with a search for lower electronic states (160 atoms): 905 s on 16 vCPUs (Intel Xeon).", "HSE06-D3(BJ) single points on 6 structures in the DFT code, with a search for lower electronic states (160 atoms): 1,082 s on 16 vCPUs (AMD EPYC).", "ωB97M-V single points on 6 structures in the DFT code, with a search for lower electronic states (160 atoms): 6,412 s on 16 vCPUs (Intel Xeon).", "rev-vdW-DF2 single points on 7 structures in the DFT code, with a search for lower electronic states (150 atoms): 324 s on 16 vCPUs (AMD EPYC).", "optB88-vdW single points on 7 structures in the DFT code, with a search for lower electronic states (150 atoms): 415 s on 16 vCPUs (AMD EPYC).", "HSE06-D3(BJ) single points on 7 structures in the DFT code, with a search for lower electronic states (150 atoms): 1,204 s on 16 vCPUs (AMD EPYC).", "ωB97M-V single points on 7 structures in the DFT code, with a search for lower electronic states (150 atoms): 5,072 s on 16 vCPUs (AMD EPYC).", "r²SCAN+rVV10 force constants by finite differences in the DFT code, 4 runs (145 to 150 atoms): 175 to 805 s each on 16 vCPUs (AMD EPYC, Intel Xeon).", "r²SCAN+rVV10 force constants by finite differences in the DFT code (5 atoms): 127 s on 8 vCPUs (AMD EPYC).", "rev-vdW-DF2 single points on 10 structures in the DFT code, with a search for lower electronic states (150 atoms): 646 s on 16 vCPUs (AMD EPYC).", "optB88-vdW single points on 10 structures in the DFT code, with a search for lower electronic states (150 atoms): 622 s on 16 vCPUs (AMD EPYC).", "HSE06-D3(BJ) single points on 10 structures in the DFT code, with a search for lower electronic states (150 atoms): 2,206 s on 16 vCPUs (AMD EPYC).", "ωB97M-V single points on 10 structures in the DFT code, with a search for lower electronic states (150 atoms): 11,403 s on 16 vCPUs (Intel Xeon)."]}